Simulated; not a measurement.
{"formula": "Ca3Al3TaSi2O14", "space_group": "P321", "property": "second-order optical susceptibility", "method": {"name": "r²SCAN perturbation theory to third order, for the electrons at low frequency with the ions held", "program": "The DFT code, with our own scripts for the figures over directions", "known_error": "In our tests on 17 crystals with gaps over 1.5 eV in r²SCAN, a main entry was typically 15% from the one measured with infrared light and at worst 3 times it, in NaNO₂, and small entries were far rougher."}, "notes": ["The response has local fields but no excitons, and keeps r²SCAN's own gap, which is about 5.3 eV on its k-mesh, though a mesh can miss the band edges.", "d is half of χ⁽²⁾, in Voigt's notation with x along a and z along c. Symmetry, and Kleinman's at low frequency, gives the entries that aren't listed, and all change sign in the inverted crystal.", "A powder's d is Kurtz and Perry's root mean square over orientations, which ignores phase matching. The largest d is a size, without its sign.", "Miller's ratio is the powder's d over the cube of the mean linear susceptibility.", "The values leave out spin–orbit coupling.", "The remaining notes are on the crystal's structure and ground state.", "In a wide-gap oxide of Ti, V, Nb, Ta, Mo or W, the gap in r²SCAN is typically 0 to 15% below the measured edge of absorption, by our tests."], "values": {"powder_d_pm_per_V": 0.56, "largest_d_with_pump_and_harmonic_polarised_alike_pm_per_V": 0.81, "light_polarised_for_that_d": "along a", "d_pm_per_V": {"d11": -0.81}, "refractive_indices_for_light_polarised": {"across c": 1.744, "along c": 1.782}, "miller_ratio_pm_per_V": 0.062}, "structure": {"cell": {"a": 8.019, "c": 4.909}, "sites": [["Ca", "3e", 0.4231, 0, 0], ["Al", "3f", 0.7428, 0, 0.5], ["Ta", "1a", 0, 0, 0], ["Si", "2d", "1/3", "2/3", 0.4559], ["O", "2d", "1/3", "2/3", 0.7814], ["O", "6g", 0.0917, 0.2269, 0.7586], ["O", "6g", 0.1551, 0.6834, 0.3198]], "relaxed_in": "r²SCAN", "starting_structure": "a calculated one from the Materials Cloud three-dimensional crystals database, as copied in the data set Massive Atomic Diversity"}, "ground_state": {"method": "r²SCAN", "program": "dft", "energy_above_hull_meV_per_atom": 13, "magnetic_order": "none"}, "run_times": {"this_property": ["r²SCAN DFPT Raman tensors and χ⁽²⁾ with their ground state (23 atoms, 16 k-points, 36-point k-mesh for the density and further k-points of its own for the field's response): 75 s on 16 vCPUs (AMD EPYC)."]}}